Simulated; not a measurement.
{"formula": "La2ScAlO6", "space_group": "P2_1/c", "property": "point defect", "of": {"defect": "interstitial H"}, "method": {"name": "HSE06 supercell at one k-point, with the atoms held where r²SCAN left them after a search in PBEsol, and corrected for its size", "program": "VASP 6.6.1, with our DFT code for the band gap and the permittivities, and pydefect 0.10.1 for the correction", "known_error": "Hydrogen's levels were 0.09 eV from measured ones on average in eight semiconductors, though in wide gaps it came out deep where a shallow state is also seen."}, "notes": ["Charges from +1 to −1 were calculated, in a supercell of 80 atoms whose images lie 11.1 Å apart. There, at one mean-value k-point, away from Γ, VASP relaxed eleven defect structures with PBEsol, and then, with r²SCAN, the best at each charge that the defect held. A relaxation stops, often at its first step in the second functional, once it is predicted to gain under 4 meV more in the first or 8 meV in the second, and that gain is counted. One that runs out of steps may have up to 50 meV left. The size correction (after Kumagai and Oba) uses a static permittivity of 26 to 30 by axis.", "Only its likeliest places were calculated, so a lower one may have been missed. Only the nearest neighbours are listed, so longer bonds may be left out.", "The remaining notes are on the crystal's structure and ground state.", "The gap in r²SCAN is typically 20 to 30% too narrow, by our tests."], "caution": "Some of these results are doubtful; see the notes after them.", "structure": {"cell": {"a": 5.555, "b": 5.548, "c": 9.593, "beta": 125.12}, "sites": [["La", "4e", 0.257, 0.0227, 0.7509], ["Sc", "2a", 0, 0, 0], ["Al", "2d", 0.5, 0, 0.5], ["O", "4e", 0.1869, 0.0118, 0.2605], ["O", "4e", 0.2743, 0.7136, 0.0391], ["O", "4e", 0.3273, 0.2322, 0.0394]], "relaxed_in": "r²SCAN", "starting_structure": "a calculated one from the Alexandria database"}, "values": {"host_band_gap_eV": 5.91, "stable_charges": [1, -1], "transition_levels": [{"charges": "+1/-1", "above_valence_band_eV": 3.94, "below_conduction_band_eV": 1.97}]}, "ground_state": {"method": "r²SCAN", "program": "our DFT code", "energy_above_hull_meV_per_atom": 17, "magnetic_order": "none"}, "notes_on_the_results": {"notes": ["VASP then ran HSE06 on three of the defect's structures and on the perfect cell, with the atoms held. Those are the states that were stable in r²SCAN or might become so, and the hybrid hasn't tested any other charge. The valence-band top is the perfect cell's highest level, moved by r²SCAN's step from its k-point to the true top, and the gap of 5.9 eV is HSE06's by our DFT code.", "As the Fermi level rises through the gap, the defect's charge goes from +1 to −1. (+1/−1) lies 3.94 eV above the valence-band top and 1.97 eV below the conduction-band bottom. It takes more than one electron at once (negative U), and there the charge 0 lies 1.25 eV higher.", "Counting from the valence-band top, the study from r²SCAN's energies, in the same gap, has (+1/−1) at 3.84 eV.", "At a charge of +1, it has 1 O at 0.98 Å. At a charge of −1, it has 1 Sc at 1.93 Å, 2 O at 2.10 to 2.14 Å and 2 La at 2.16 Å.", "Much of the conduction-band bottom lies on La, whose 4f levels r²SCAN misplaces, so the defect's levels are less sure than usual.", "HSE06 often makes so wide a gap too narrow, by a few tenths of an eV or, in the widest, by over 2 eV, so levels may lie further from one edge or both than is given, and one just inside the true gap may be missed."]}, "run_times": {"this_property": ["Our DFT code, r²SCAN single point (20 atoms, 36 k-points): 9 s on 4 vCPUs (Intel Xeon).", "Our DFT code, HSE06 single point with band energies (20 atoms, 24 k-points, bands at 4 k-points): 1.7 min on 16 vCPUs (AMD EPYC).", "Our DFT code, r²SCAN single point with band energies (20 atoms, 72 k-points, bands at 4 k-points): 17 s on 4 vCPUs (Intel Xeon).", "Our DFT code, r²SCAN DFPT Γ-point phonons, permittivity and Born charges with their ground state (20 atoms, 36 k-points, further k-points of its own for the field's response): 44 s on 16 vCPUs (AMD EPYC).", "pydefect, finite-size charge corrections, 13 runs: 2 to 3 s each on 4 vCPUs, summing to 32 s.", "Its runs, timed or not, include those on the perfect crystal, and the semilocal search for the defect's structures."]}}